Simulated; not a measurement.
{"formula": "Cs2KCd2Br7", "space_group": "I4/mmm", "property": "relaxed structure and formation energy", "method": {"name": "r²SCAN+rVV10", "program": "dft"}, "notes": ["A learned potential took the relaxation's first steps, and DFT finished it. No distortion of lower symmetry was looked for, except any that an order of spins or orbitals brings, so the crystal may be unstable against one.", "The hull is built from a list of measured and predicted phases of these elements, in the same method. Most of those were relaxed by a learned potential and then loosely by DFT, which in a few left the potential's cell as it was.", "A label such as Br1 counts that element's sites, in the structure's order.", "The formation energy is relative to bcc Cs, bcc K, hcp Cd and solid Br₂.", "Our list of phases has no other structure of this formula, so none was compared.", "The gap of a halide in r²SCAN+rVV10 is typically 25 to 35% too narrow, by our tests."], "structure": {"cell": {"a": 5.475, "c": 28.164}, "sites": [["Cs", "4e", 0, 0, 0.1784], ["K", "2a", 0, 0, 0], ["Cd", "4e", 0, 0, 0.4014], ["Br", "2b", 0, 0, 0.5], ["Br", "4e", 0, 0, 0.3056], ["Br", "8g", 0, 0.5, 0.0901]], "relaxed_in": "r²SCAN+rVV10", "before_relaxation": {"source": "a calculated one from the Alexandria database", "space_group": "I4/mmm", "cell": {"a": 5.611, "c": 28.682}, "sites": [["Cs", "4e", 0, 0, 0.1781], ["K", "2a", 0, 0, 0], ["Cd", "4e", 0, 0, 0.4017], ["Br", "2b", 0, 0, 0.5], ["Br", "4e", 0, 0, 0.3066], ["Br", "8g", 0, 0.5, 0.0903]]}}, "values": {"formation_energy_eV_per_atom": -1.538, "energy_above_hull_meV_per_atom": 40, "cohesive_energy_eV_per_atom": 2.83, "band_gap_eV": 2.13, "gap_is_direct": false, "least_direct_gap_eV": 2.56, "density_g_per_cm3": 4.28, "volume_Å3_per_atom": 35.18, "magnetic_order": "none", "dimensions_of_bonding": 3, "is_polar": false, "nearest_neighbours_Å": {"Cd–Br": 2.7, "Cs–Br": 3.58, "K–Br": 3.73}, "neighbours": {"Cs": "9 Br (1 at 3.58, 4 at 3.70 and 4 at 3.90 Å)", "K": "12 Br (8 at 3.73 and 4 at 3.87 Å) [KBr₁₂ cuboctahedron]", "Cd": "6 Br (1 at 2.70, 4 at 2.75 and 1 at 2.78 Å) [CdBr₆ octahedron, angles 85 to 95°]", "Br1": "2 Cd at 2.78 Å (180° apart) and 4 K at 3.87 Å", "Br2": "1 Cd at 2.70 Å and 5 Cs (1 at 3.58 and 4 at 3.90 Å)", "Br3": "2 Cd at 2.75 Å (170° apart), 2 Cs at 3.70 Å and 2 K at 3.73 Å"}, "lowest_mixture_of_other_formulas": [{"formula": "CsCdBr3", "space_group": "P6_3/mmc", "share_of_atoms": 0.833, "formation_energy_eV_per_atom": -1.498, "structure_is_from": "the Materials Project"}, {"formula": "KBr", "space_group": "Fm-3m", "share_of_atoms": 0.167, "formation_energy_eV_per_atom": -1.979, "structure_is_from": "the Materials Project"}], "energy_above_that_mixture_meV_per_atom": 40}, "notes_on_the_results": {"notes": ["Through its 6 Br, Cd shares corners with 5 Cd (Cd–Br–Cd 170 to 180°). That count leaves out Cs and K.", "No moments survive from a start with parallel spins.", "The band gap is indirect, from a point near k = (0.39, 0.39, 0) to Γ. The least direct gap lies at Γ. Here k is in the reciprocal axes of the conventional cell."], "on_the_method": {"known_error": "On compounds with a large volume per atom in our tests, it missed measured formation enthalpies by 0.06 eV per atom and volumes by 1.7% on average. Its competing phases and elements may have used any of our builds. Put on one zero, their energies agreed within 0.13 meV per atom in nine of ten, but about one magnetic run in fifty ended in another state."}}, "run_times": {"relaxation_and_ground_state": ["The learned potential PET-MAD, first guess at the structure, which DFT may not use (12 atoms): 7 s on 4 vCPUs (AMD EPYC).", "r²SCAN+rVV10 single point (12 atoms, 25 k-points, spin-polarised): 14 s on 4 vCPUs (Intel Xeon).", "r²SCAN+rVV10 relaxation (12 atoms, 25 k-points, 6 steps): 22 s on 4 vCPUs (Intel Xeon).", "r²SCAN+rVV10 relaxation (12 atoms, 100 k-points, 2 steps): 5 s on 16 vCPUs (Intel Xeon).", "r²SCAN+rVV10 single point with band energies (12 atoms, 25 k-points, bands at 30 k-points): 10 s on 16 vCPUs (Intel Xeon).", "r²SCAN+rVV10 single point with band energies (12 atoms, 25 k-points, bands at 10 k-points): 11 s on 4 vCPUs (Intel Xeon).", "Together these used 7.6 vCPU-minutes."]}}